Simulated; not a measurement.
{"formula": "ZnAs", "space_group": "Pbca", "property": "the gap and the moments in HISS, a hybrid with two range separations", "method": {"name": "a middle-range hybrid, starting from the crystal as relaxed in r²SCAN", "program": "dft", "run_in": "HISS", "in_general": "HISS has exact exchange only at middle range (Lucero et al., 2012). Spin–orbit coupling and zero-point motion are left out. Allowing for those, in our tests it usually beat HSE06 in main-group semiconductors above 1.5 eV (tetrahedral ones mostly within 0.3), copper and silver halides, and wide-gap ionic crystals, though there it stays too narrow. Narrower gaps were too wide, and transition-metal oxides' by up to 3 eV. The DFT code gives the levels and the moments, and our own scripts find the band edges among them.", "caveats": ["The authors of HISS fitted its three parameters partly to the band gaps of a small set of solids, and this crystal may have been among them."]}, "notes": ["The DFT code calculated the crystal as relaxed in r²SCAN, with no atom moved, in HISS, which has exact exchange only at middle range, on PBE: at most 36%, where two electrons are 0.8 Å apart, and none where they meet or are far apart."], "structure": {"cell": {"a": 5.676, "b": 7.24, "c": 7.563}, "sites": [["Zn", "8c", 0.0361, 0.1149, 0.1333], ["As", "8c", 0.1367, 0.5738, 0.8991]], "relaxed_in": "r²SCAN", "starting_structure": "a measured one from the Crystallography Open Database"}, "values": {"band_gap_by_HISS_in_eV": 1.17, "excess_of_the_least_direct_gap_over_the_band_gap_by_HISS_in_eV": 0.5}, "notes_on_the_results": {"notes": ["Band gap (HISS): 1.17 eV, indirect, from a point near k = (0.45, 0, 0) to a point near k = (0.28, 0.24, 0.12). At their nearest, the two edges' k-points lie 0.30 Å⁻¹ apart. The least direct gap is 1.68 eV, at a point near k = (0.34, 0.13, 0). r²SCAN's own gap is 0.62 eV, and its least direct gap is 1.03 eV. Here k is in the reciprocal axes of the conventional cell."]}, "run_times": {"this_calculation": ["HISS single point with band energies (16 atoms, 54 k-points, bands at 8 k-points): 9.7 min on 16 vCPUs (Intel Xeon)."]}}